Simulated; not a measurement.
{"formula": "AgInS2", "space_group": "I-42d", "property": "point defect", "of": {"defect": "Fe on In's site"}, "method": {"name": "DD-RSH-CAM supercell at one k-point, with the atoms relaxed from where r²SCAN left them after a search in PBEsol, and corrected for its size, with r²SCAN's changes of energy in a larger supercell of 96 atoms", "program": "VASP 6.6.1, with our DFT code for the band gap and the permittivities, and pydefect 0.10.1 for the correction", "known_error": "Only four levels of V to Ni in semiconductors were checked, which were 0.5 eV from measured ones on average and up to 1.2; those tests had no larger supercell and no relaxation in the hybrid."}, "notes": ["Charges from +3 to −3 were calculated, in a supercell of 48 atoms whose images lie 10.9 Å apart. There, at one mean-value k-point, away from Γ, VASP relaxed 34 defect structures with PBEsol, and then, with r²SCAN, the best at each charge that the defect held. A relaxation stops, often at its first step in the second functional, once it is predicted to gain under 4 meV more in the first or 8 meV in the second, and that gain is counted. One that runs out of steps may have up to 50 meV left. The size correction (after Kumagai and Oba) uses a static permittivity of 9.5 to 10.1 by axis.", "VASP then relaxed the perfect cell and eight of the defect's structures in DD-RSH-CAM, on the same lattice. The perfect cell's atoms moved by up to 0.03 Å, which gained 0.08 eV, and the defect's structures were given the same moves beforehand. The valence-band top is the perfect cell's highest level, moved by r²SCAN's step from its k-point to the true top. The gap of 2.06 eV is DD-RSH-CAM's by our DFT code on r²SCAN's structure, plus the 0.11 eV by which relaxing widened it at the cell's k-point. DD-RSH-CAM's share of exact exchange falls from 100% at short range to 15% at long range, which is the inverse of the crystal's electronic permittivity, and is half way between at 0.4 Å.", "Where Fe has a partly filled d or f shell, its levels are less sure, since its starting structures and spins come from semilocal functionals, and a hybrid too can misplace such a shell.", "Only the nearest neighbours are listed, so longer bonds may be left out.", "The remaining notes are on the crystal's structure and ground state.", "r²SCAN puts Cu's and Ag's filled d levels too high, so such a compound's gap is typically 0.6 to 1.1 eV too narrow, and can close."], "values": {"host_band_gap_eV": 2.06, "stable_charges": [0, -1], "transition_levels": [{"charges": "0/-1", "above_valence_band_eV": 1.29, "below_conduction_band_eV": 0.77}], "capture_of_a_carrier": {"charge_before": -1, "captures": "hole", "zero_phonon_line_eV": 1.29, "relaxation_energy_eV": 0.35, "mean_phonon_energy_meV": 40, "huang_rhys_factor": null, "classical_barrier_to_nonradiative_capture_eV": null, "emission_peak_if_radiative_eV": 0.94, "emission_width_at_300_K_eV": 0.34}}, "structure": {"cell": {"a": 5.897, "c": 11.328}, "sites": [["Ag", "4a", 0, 0, 0], ["In", "4b", 0, 0, 0.5], ["S", "8d", 0.2618, 0.25, 0.125]], "relaxed_in": "r²SCAN", "starting_structure": "a measured one from the Crystallography Open Database"}, "ground_state": {"method": "r²SCAN", "program": "our DFT code", "energy_above_hull_meV_per_atom": 0, "magnetic_order": "none"}, "notes_on_the_results": {"notes": ["With r²SCAN, VASP also relaxed the states that are stable or nearly so in a larger supercell, of 96 atoms whose images lie 13.7 Å apart, and corrected them likewise. That changed their energies by −0.08 eV at +1, 0.00 eV at 0 and −0.02 eV at −1. DD-RSH-CAM wasn't run in that cell, and its energies at those charges are given the same changes.", "As the Fermi level rises through the gap, the defect's charge goes from 0 to −1. (0/−1) lies 1.29 eV above the valence-band top and 0.77 eV below the conduction-band bottom. No positive state was found to be stable in the gap (though the crossing (+2/0) lies only 0.49 eV inside the valence band).", "Counting from the valence-band top, the study from r²SCAN's energies, in HSE06's gap of 1.5 eV, has (0/−1) at 1.39 eV. That puts (0/−1) 0.08 eV below HSE06's conduction-band bottom.", "At a charge of −1, with four unpaired electrons and 98% of the atoms' spin on one Fe, it has 4 S at 2.40 Å, where In had 4 S at 2.46 Å. At a charge of 0, with five unpaired electrons and 90% of the atoms' spin on one Fe, it has 4 S at 2.32 Å, where In had 4 S at 2.46 Å.", "In DD-RSH-CAM some of the charge is in a band at a charge of +3, +1 and −3, so those are left out.", "The defect's own relaxation in DD-RSH-CAM gained 0.46 eV at +2, 0.04 eV at 0 and 0.21 eV at −1.", "At a charge of −1 the defect can capture a hole from the valence-band top, which frees 1.29 eV. The atoms then move, by 1.8 amu^½ Å in mass-weighted distance, and give 0.35 eV to phonons, so the emission peaks at 0.94 eV. Of that relaxation, 0.10 eV is the correction for the cell's size, mostly for the ions' polarisation beyond it. The motion and its forces are only those within the cell. By the forces that set off that motion, the phonons' mean energy is 40 meV. That makes the band 0.28 eV wide at half its height in the cold, and 0.34 eV at 300 K. The classical barrier to capture and the Huang–Rhys factor are too sensitive to the small forces that were left on the initial structure to be given. Any error in DD-RSH-CAM's gap passes into these energies. Stiff modes rule the phonons' mean energy, so a Huang–Rhys factor made from it would be a lower bound. This isn't the light of a transition within Fe's own d or f shells, which wasn't calculated. This hybrid's light wasn't checked against measurement.", "These further numbers aren't settled. A state at a charge of +1 isn't counted, since some of the charge is in a band. If it is counted, then by DD-RSH-CAM's own states, at +3, +2, +1, 0, −1 and −3, (+1/0) lies 0.06 eV above the valence-band top. The energy of so spread a hole depends on the cell. At its one k-point, the perfect crystal's highest filled level lies 0.20 eV below the valence-band top, and the hole gains up to 0.26 eV by exchange with itself.", "At least one of VASP's SCFs in the hybrid diverged. Our script discards such an SCF and tries again, with gentler mixing or else by direct minimisation (ALGO = All), which the inputs here may not show. A retry can fail too, or end in an electronic state that isn't the lowest."]}, "run_times": {"this_property": ["Our DFT code, r²SCAN DFPT permittivity and Born charges with their ground state (8 atoms, 147 k-points, further k-points of its own for the field's response): 27 s on 16 vCPUs (AMD EPYC).", "Our DFT code, RPA@r²SCAN dielectric matrix at one q-point with its ground state (8 atoms, 4 k-points, 822 empty bands, 150 eV screening cutoff): 30 s on 16 vCPUs (Intel Xeon).", "Our DFT code, DD-RSH-CAM single point (8 atoms, 75 k-points): 67 s on 16 vCPUs (Intel Xeon).", "Our DFT code, DD-RSH-CAM's screened stand-in single point with band energies (8 atoms, 75 k-points, bands at 2 k-points): 31 s on 16 vCPUs (AMD EPYC).", "Our DFT code, r²SCAN single point (8 atoms, 75 k-points): 8 s on 4 vCPUs (Intel Xeon).", "Our DFT code, HSE06 single point with band energies (8 atoms, 75 k-points, bands at 2 k-points): 42 s on 16 vCPUs (AMD EPYC).", "Our DFT code, r²SCAN single point with band energies (8 atoms, 5×5×5 k-mesh, bands at 4 k-points): 10 s on 4 vCPUs (AMD EPYC).", "Our DFT code, r²SCAN DFPT Γ-point phonons, permittivity and Born charges with their ground state (8 atoms, 147 k-points, further k-points of its own for the field's response): 46 s on 16 vCPUs (Intel Xeon).", "pydefect, finite-size charge corrections, 50 runs: 1 to 4 s each on 4 vCPUs, summing to 1.9 min.", "Its runs, timed or not, include those on the perfect crystal, and the semilocal search for the defect's structures."]}}